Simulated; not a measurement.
{"formula": "Sc2InAl2", "space_group": "P4/mbm", "property": "plasma frequency and Fermi velocity", "method": {"name": "r²SCAN", "program": "The DFT code and BoltzTraP2 26.3.1", "known_error": "In our tests on 28 metals, its plasma frequencies missed the measured ones by 13% in the median and were mostly too high, most of all in the magnets Fe and FeSn, at 1.7 and 2.6 times the measured."}, "notes": ["BoltzTraP2 interpolated the bands from 268 irreducible k-points. The sums over the Fermi surface are at 300 K, without spin–orbit coupling. The plasma frequency is Drude's, unscreened. All electrons are taken to have one mean free path λ, which isn't calculated. Correlations that make electrons heavier are left out."], "caution": "The crystal's structure or ground state is in some doubt; see the notes after the results.", "structure": {"cell": {"a": 7.61, "c": 3.491}, "sites": [["Sc", "4g", 0.1774, 0.6774, 0], ["In", "2b", 0, 0, 0.5], ["Al", "4h", 0.3813, 0.8813, 0.5]], "relaxed_in": "r²SCAN", "starting_structure": "a calculated one from the Alexandria database"}, "values": {"plasma_frequency_eV": 2.86, "rms_fermi_velocity_1e5_m_per_s": 4.49, "resistivity_times_mean_free_path_1e-16_ohm_m2": 28.4, "lowest_plasma_frequency_eV": 2.51, "highest_plasma_frequency_eV": 3.47, "resistivity_times_mean_free_path_along_best_axis_1e-16_ohm_m2": 20.3, "resistivity_times_mean_free_path_along_worst_axis_1e-16_ohm_m2": 35.5}, "ground_state": {"method": "r²SCAN", "program": "dft", "energy_above_hull_meV_per_atom": 110, "magnetic_order": "none"}, "notes_on_the_results": {"notes": ["The plasma frequency is 2.51 eV in the ab plane and 3.47 along c, with a root mean square of 2.86. On their own k-mesh, these sums have 0.31 states per eV and atom at the Fermi level.", "The resistivity times λ is 35.5 × 10⁻¹⁶ Ω m² in the ab plane and 20.3 along c, with a harmonic mean of 28.4.", "The remaining notes are on the crystal's structure and ground state.", "Started from a learned potential's guess instead, DFT relaxes the crystal into another form, with space group P4/mbm and 20.62 Å³ per atom, which is 23 meV per atom lower.", "Another structure of this formula, one from Alexandria in space group Cmmm, lies 95 meV per atom below the crystal."]}, "run_times": {"this_property": ["r²SCAN single point with band energies (10 atoms, 275 k-points, bands at 48 k-points): 22 s on 4 vCPUs (Intel Xeon).", "r²SCAN single point with band energies, 4 runs (10 atoms, 275 k-points): from 8 s (bands at 112 k-points) to 13 s (bands at 320 k-points) on 16 vCPUs (Intel Xeon), summing to 41 s.", "BoltzTraP2, band interpolation and Boltzmann transport, 3 runs (10 atoms, 8 bands): from 3 s (48 irreducible k-points) to 4 s (112 irreducible k-points) on 4 vCPUs (AMD EPYC), summing to 10 s.", "Together these used 13 vCPU-minutes."]}}